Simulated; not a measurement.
{"formula": "PbCuCo2F8", "space_group": "Cmmm", "property": "electric field gradients and quadrupole couplings", "method": {"name": "r²SCAN+U (U = 2.3 eV on Co)", "program": "dft", "known_error": "In our tests on 74 crystals, none a known magnet or with a U, 83 quadrupole couplings lay typically 10% from the measured ones, but small ones can be far off, and in four salts with nearly degenerate d orbitals Fe's Mössbauer splittings were mostly 1.6 to 3 times too large."}, "notes": ["The gradients are for atoms at rest. Vzz is the tensor's principal value of largest size. A coupling is the size of eQVzz/h, for the isotope's tabulated quadrupole moment Q (Stone, IAEA, INDC(NDS)-0833, 2021). A site's number counts its element's sites in the structure's order.", "Spin–orbit coupling is left out, which can move the gradients at and beside Pb. In our tests it moved some heavy elements' by next to nothing, and Bi's in Bi₂Se₃ by over half.", "We haven't compared a gradient at Pb with measurement, so the known error doesn't cover it.", "The gradients are those of the magnetic state, whose order, uneven filling of the orbitals or slight distortion can give a site a gradient or an asymmetry that the structure's symmetry forbids. Where it makes a site's atoms differ, the largest is given. An NQR line leaves out the hyperfine field of that order, which would split it.", "The remaining notes are on the crystal's structure and ground state.", "r²SCAN+U can choose the wrong magnetic order, or give one to a crystal that really has none."], "caution": "Some of these results are doubtful; see the notes after them.", "structure": {"cell": {"a": 6.828, "b": 7.238, "c": 6.633}, "sites": [["Pb", "2a", 0, 0, 0], ["Cu", "2d", 0, 0, 0.5], ["Co", "4l", 0, 0.5, 0.2669], ["F", "4i", 0, 0.3342, 0], ["F", "4j", 0, 0.317, 0.5], ["F", "8o", 0.2026, 0, 0.2949]], "relaxed_in": "r²SCAN+U (U = 2.3 eV on Co)", "starting_structure": "a calculated one from the Alexandria database"}, "values": {"sites": {"Pb": {"Vzz_1e21_V_per_m2": 14.7, "asymmetry": 0.73}, "Cu": {"Vzz_1e21_V_per_m2": -24.8, "asymmetry": 0.07, "Vzz_axis": "along b", "isotope": "63Cu", "quadrupole_coupling_size_MHz": 132, "highest_NQR_line_MHz": 65.9}, "Co": {"Vzz_1e21_V_per_m2": -9.13, "asymmetry": 0.16, "isotope": "59Co", "quadrupole_coupling_size_MHz": 92.7, "highest_NQR_line_MHz": 19.8}, "F1": {"Vzz_1e21_V_per_m2": 5.07, "asymmetry": 0.94}, "F2": {"Vzz_1e21_V_per_m2": -7.98, "asymmetry": 0.13}, "F3": {"Vzz_1e21_V_per_m2": 10.2, "asymmetry": 0.41}}}, "ground_state": {"method": "r²SCAN+U", "program": "dft", "energy_above_hull_meV_per_atom": 85, "magnetic_order": "antiferromagnetic"}, "notes_on_the_results": {"notes": ["By Löwdin's projections, Cu's d orbitals hold 9.18 electrons, and dxy + dx²−y² − (dxz + dyz)/2 − dz² is −0.75, with z along the axis of Vzz. These counts move charge from anions to cations, so they compare only between sites with like neighbours, and to about 0.03 electron. A positive imbalance makes Vzz more positive, but uneven p orbitals, which aren't counted, often outweigh it.", "Where the asymmetry is near 1, Vzz's sign and axis say little.", "The remaining notes are on the crystal's structure and ground state.", "The electrons with a U may settle in several states, and this is the lowest that a search found in this cell.", "The crystal has moments on Cu, which has no U, and in our tests on such compounds the gap in r²SCAN+U was typically a third of HSE06's."]}, "run_times": {"this_property": ["r²SCAN+U single point with electric field gradients (24 atoms, 128 k-points, spin-polarised): 23 s on 16 vCPUs (Intel Xeon).", "r²SCAN+U single point (24 atoms, 128 k-points, spin-polarised): 29 s on 16 vCPUs (Intel Xeon).", "Together these used 14 vCPU-minutes."]}}